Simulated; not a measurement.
{"formula": "Mg14MnZn", "space_group": "P-6m2", "property": "plasma frequency and Fermi velocity", "method": {"name": "r²SCAN", "program": "The DFT code and BoltzTraP2 26.3.1", "known_error": "In our tests on 28 metals, its plasma frequencies missed the measured ones by 13% in the median and were mostly too high, most of all in the magnets Fe and FeSn, at 1.7 and 2.6 times the measured."}, "notes": ["BoltzTraP2 interpolated the bands from 2254 irreducible k-points. The sums over the Fermi surface are at 300 K, without spin–orbit coupling. The plasma frequency is Drude's, unscreened. All electrons are taken to have one mean free path λ, which isn't calculated. Correlations that make electrons heavier are left out.", "These are the figures of the magnetic order that is given, and can change much with that order.", "The remaining notes are on the crystal's structure and ground state.", "r²SCAN can give a metal moments that are too large, or that the real one lacks, and can choose the wrong order."], "structure": {"cell": {"a": 6.262, "c": 10.035}, "sites": [["Mg", "2g", 0, 0, 0.2486], ["Mg", "3j", 0.8323, 0.1677, 0], ["Mg", "3k", 0.8343, 0.1657, 0.5], ["Mg", "6n", 0.4958, 0.5042, 0.251], ["Mn", "1c", "1/3", "2/3", 0], ["Zn", "1d", "1/3", "2/3", 0.5]], "relaxed_in": "r²SCAN", "starting_structure": "a calculated one from the Alexandria database"}, "values": {"plasma_frequency_eV": 5.1, "rms_fermi_velocity_1e5_m_per_s": 7.22, "resistivity_times_mean_free_path_1e-16_ohm_m2": 14.9, "lowest_plasma_frequency_eV": 4.84, "highest_plasma_frequency_eV": 5.22, "resistivity_times_mean_free_path_along_best_axis_1e-16_ohm_m2": 14.2, "resistivity_times_mean_free_path_along_worst_axis_1e-16_ohm_m2": 16.6, "spin_polarisation_of_current_percent": 20}, "ground_state": {"method": "r²SCAN", "program": "dft", "energy_above_hull_meV_per_atom": 42, "magnetic_order": "ferromagnetic"}, "notes_on_the_results": {"notes": ["The plasma frequency is 5.22 eV in the ab plane and 4.84 along c, with a root mean square of 5.10.", "The resistivity times λ is 14.2 × 10⁻¹⁶ Ω m² in the ab plane and 16.6 along c, with a harmonic mean of 14.9.", "The mean plasma frequency is 3.95 eV for the majority spin and 3.22 eV for the minority spin, which add in squares. In these sums the two spins have 0.17 and 0.24 states per eV and atom, with root-mean-square velocities of 8.63 and 5.99 × 10⁵ m/s. With one relaxation time, the current's spin polarisation is 20%, in favour of the majority spin."]}, "run_times": {"this_property": ["r²SCAN single point with band energies, 15 runs (16 atoms, 968 k-points, spin-polarised): from 39 s (bands at 30 k-points) to 2.9 min (bands at 320 k-points) on 16 vCPUs, summing to 25 min.", "BoltzTraP2, band interpolation and Boltzmann transport, 6 runs (16 atoms): from 12 s (24 bands, 30 irreducible k-points) to 69 s (24 bands, 2,254 irreducible k-points) on 4 vCPUs (Intel Xeon), summing to 2.8 min.", "Together these used 6.8 vCPU-hours."]}}